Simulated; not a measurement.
{"formula": "Sc5Ge3", "space_group": "P6_3/mcm", "property": "relaxed structure and ground state", "method": {"name": "r²SCANh", "program": "dft", "in_general": "The crystal is relaxed with density functional theory in a plane-wave PAW code, using r²SCANh, a hybrid of r²SCAN with a tenth of exact exchange, with spin. DFT starts from a learned potential's guess (PET-MAD or PET-OMat) where that lies near the starting structure, and from the starting structure too where the guess goes far. A few collinear magnetic orders are tried wherever a moment survives, and the relaxation keeps the starting symmetry unless such an order lowers it. All this is at 0 K, for perfectly ordered crystals, without zero-point energy, spin–orbit coupling, a Hubbard U or long-range dispersion forces. Here r²SCAN relaxes each crystal first and searches its magnetic orders. r²SCANh then relaxes it again on a coarser k-mesh, and its energy is corrected to the usual mesh by the change that r²SCAN shows between the two. That leaves an error of about 2 meV per atom in an insulator, and up to 20 in a metal. Where both functionals give a crystal no moments and a gap of over 0.15 eV, and r²SCAN shows that the coarser mesh displaces its structure, that is corrected in the same way."}, "notes": ["r²SCANh began from r²SCAN's result, and ran on a coarser k-mesh. Its energy is corrected to the usual mesh by the change that r²SCAN shows between the two, which in a metal leaves it uncertain by 5 to 20 meV per atom."], "values": {"volume_Å3_per_atom": 20.05, "density_g_per_cm3": 4.58, "formation_energy_eV_per_atom": -0.931, "band_gap_eV": 0.0, "magnetic_order": "none"}, "structure": {"cell": {"a": 7.927, "c": 5.895}, "sites": [["Sc", "4d", "1/3", "2/3", 0], ["Sc", "6g", 0.2409, 0, 0.25], ["Ge", "6g", 0.6072, 0, 0.25]], "relaxed_in": "r²SCANh", "starting_structure": "a calculated one from the Materials Project", "before_relaxation": {"space_group": "P6_3/mcm", "cell": {"a": 7.943, "c": 5.912}, "sites": [["Sc", "4d", "1/3", "2/3", 0], ["Sc", "6g", 0.2408, 0, 0.25], ["Ge", "6g", 0.6067, 0, 0.25]]}}, "notes_on_the_results": {"notes": ["Relaxed Sc₅Ge₃: space group P6_3/mcm, 16 atoms in the primitive cell, 20.05 Å³ per atom, 4.58 g/cm³", "Neighbours: Sc1 has 6 Ge at 2.85 Å and 8 Sc (2 at 2.95 and 6 at 3.41 Å). Sc2 has 5 Ge (2 at 2.72, 1 at 2.90 and 2 at 3.18 Å) and 10 Sc (2 at 3.31, 4 at 3.41 and 4 at 3.51 Å). Ge has 9 Sc at 2.72 to 3.18 Å. The shortest Ge–Ge distance is 3.40 Å.", "Formation energy: −0.931 eV per atom, from hcp Sc (space group P6_3/mmc, ferromagnetic in the lowest state that our search found in r²SCANh, unlike the real metal; the moments lower it by about 75 meV per atom) and Ge (space group Fd-3m).", "Magnetism: no moments. No lower state with moments came from a search in r²SCAN.", "r²SCAN had relaxed the crystal to 20.12 Å³ per atom.", "Band gap (r²SCANh): none, so it is a metal."]}, "run_times": {"this_calculation": ["r²SCAN single point, 9 runs (16 atoms): from 23 s (80 k-points) to 61 s (150 k-points, spin-polarised, light settings) on 4 vCPUs, summing to 5.7 min.", "r²SCAN single point, 5 runs: from 6 s (16 atoms, 150 k-points, light settings) to 38 s (32 atoms, 108 k-points, spin-polarised, light settings) on 16 vCPUs, summing to 86 s.", "r²SCAN single point (16 atoms, 150 k-points, spin-polarised, light settings): 3 s on one H100 GPU.", "r²SCAN relaxation (16 atoms, 175 k-points, 5 steps): 30 s on 4 vCPUs (Intel Xeon Platinum 8259CL).", "r²SCANh relaxation (16 atoms, 80 k-points, 4 steps): 4.5 min on 16 vCPUs (AMD EPYC).", "Together these used 2.0 vCPU-hours and 3 s of an H100."]}}